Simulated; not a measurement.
{"formula": "Si(SO4)2", "space_group": "C2/m", "property": "relaxed structure and formation energy", "method": {"name": "r²SCAN+rVV10", "program": "dft", "known_error": "On crystals of molecules or chains in our tests, it missed measured formation enthalpies by 0.07 eV per atom and volumes by 3% on average. Its competing phases and elements may have used one too. Put on one zero, their energies agreed within 0.13 meV per atom in nine of ten, but about one magnetic run in fifty ended in another state."}, "notes": ["The hull is built from a list of measured and predicted phases of these elements, in the same method. Most of those were relaxed by a learned potential and then loosely by DFT, which in a few left the potential's cell as it was.", "A label such as O1 counts that element's sites, in the structure's order.", "The gap in r²SCAN+rVV10 is typically 20 to 30% too narrow, by our tests."], "caution": "Some of these results are doubtful; see the notes after them.", "values": {"formation_energy_eV_per_atom": -1.624, "energy_above_hull_meV_per_atom": 96, "cohesive_energy_eV_per_atom": 4.69, "band_gap_eV": 6.11, "gap_is_direct": false, "least_direct_gap_eV": 6.27, "density_g_per_cm3": 2.82, "volume_Å3_per_atom": 11.79, "magnetic_order": "none", "dimensions_of_bonding": 1, "is_polar": false, "nearest_neighbours_Å": {"S–O": 1.41, "Si–O": 1.77}, "neighbours": {"Si": "6 O (4 at 1.77 and 2 at 1.82 Å) [SiO₆ octahedron, angles 79 to 101°]", "S": "4 O (1 at 1.41, 1 at 1.49 and 2 at 1.54 Å)", "O1": "1 S at 1.49 Å and 1 Si at 1.82 Å (S–O–Si 143°)", "O2": "1 S at 1.41 Å", "O3": "1 S at 1.54 Å and 1 Si at 1.77 Å (S–O–Si 93°)"}, "lowest_mixture_of_other_formulas": [{"formula": "SO3", "space_group": "P2_1/c", "share_of_atoms": 0.545, "formation_energy_eV_per_atom": -1.164, "structure_is_from": "the Materials Project"}, {"formula": "Si2O3(SO4)", "space_group": "C2", "share_of_atoms": 0.455, "formation_energy_eV_per_atom": -2.302, "structure_is_from": "our own calculations"}], "energy_above_that_mixture_meV_per_atom": 57}, "structure": {"cell": {"a": 8.756, "b": 6.89, "c": 4.324, "beta": 96.12}, "sites": [["Si", "2a", 0, 0, 0], ["S", "4i", 0.1969, 0, 0.65], ["O", "4i", 0.1589, 0, 0.3065], ["O", "4i", 0.357, 0, 0.7303], ["O", "8j", 0.1071, 0.1643, 0.7921]], "relaxed_in": "r²SCAN+rVV10", "before_relaxation": {"source": "a calculated one from the Alexandria database", "space_group": "C2/m", "cell": {"a": 8.918, "b": 8.47, "c": 4.371, "beta": 94.41}, "sites": [["Si", "2a", 0, 0, 0], ["S", "4i", 0.1959, 0, 0.6405], ["O", "4i", 0.1576, 0, 0.3014], ["O", "4i", 0.3533, 0, 0.7119], ["O", "8j", 0.1068, 0.1352, 0.7895]]}}, "notes_on_the_results": {"notes": ["DFT reaches this structure both by itself and after a learned potential has taken the relaxation's first steps. No distortion of lower symmetry was looked for, except any that an order of spins or orbitals brings, so the crystal may be unstable against one.", "The crystal's relaxation moved far from the starting structure.", "Through its 6 O, Si shares edges with 2 S, and corners with 2 S. Through its 4 O, S shares an edge with 1 Si, and a corner with 1 Si.", "The strongest bonds, judged by their lengths, form chains, and the shortest contact between those is O–O at 3.09 Å.", "The formation energy is relative to diamond Si, orthorhombic S₈ and O₂ molecules.", "The crystal lies 96 meV per atom above another structure of this formula, one from our own calculations in space group R-3, whose strongest bonds, judged by their lengths, form layers. That structure has a formation energy of −1.721 eV per atom and 11.1 Å³ per atom, and is listed with 11 atoms in its primitive cell. On its own mesh of k-points, that structure's gap is 6.6 eV in r²SCAN+rVV10.", "No moments survive from a start with parallel spins.", "The band gap is indirect, from the zone-boundary point k = (0, 0, 0.5) to Γ. The least direct gap lies at Γ. Here k is in the reciprocal axes of the conventional cell."]}, "run_times": {"relaxation_and_ground_state": ["The learned potential PET-MAD, first guess at the structure, which DFT may not use (11 atoms): 12 s on 4 vCPUs (Intel Xeon).", "r²SCAN+rVV10 single point, 2 runs (11 atoms, spin-polarised): 9 s (54 k-points) and 11 s (64 k-points) on 4 vCPUs (AMD EPYC).", "r²SCAN+rVV10 relaxation, 2 runs (11 atoms): 9 s (324 k-points, 2 steps) and 16 s (64 k-points, 12 steps) on 16 vCPUs (AMD EPYC).", "r²SCAN+rVV10 relaxation, 2 runs (11 atoms): 15 s (40 k-points, 13 steps) and 15 s (54 k-points, 7 steps) on 4 vCPUs (AMD EPYC).", "r²SCAN+rVV10 single point with band energies (11 atoms, 64 k-points, bands at 133 k-points): 6 s on 16 vCPUs (AMD EPYC).", "r²SCAN+rVV10 single point with band energies (11 atoms, 64 k-points, bands at 10 k-points): 9 s on 4 vCPUs (AMD EPYC).", "Together these used 13 vCPU-minutes."]}}